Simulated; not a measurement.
{"formula": "ScNiZn", "space_group": "Cmcm", "property": "electric field gradients and quadrupole couplings", "method": {"name": "r²SCAN", "program": "our DFT code", "known_error": "In our tests on 74 crystals, 83 quadrupole couplings of various elements lay typically 10% from the measured ones, and within 25% four times in five, though small ones can be far off."}, "notes": ["The gradients are for atoms at rest. Vzz is the tensor's principal value of largest size. A coupling is the size of eQVzz/h, for the isotope's tabulated quadrupole moment Q (Stone, IAEA, INDC(NDS)-0833, 2021).", "The gradient at Ni is less sure than the known error says. In our repeats of gradients over 0.3 × 10²¹ V/m² that passed our other checks, our DFT code's and VASP's sizes differed by over a quarter at 17 of 48 sites of Ni and 12 of 44 of Ir, against 4% of all others."], "caution": "Some of these results are doubtful; see the notes after them.", "values": {"sites": {"Sc": {"Vzz_1e21_V_per_m2": 1.45, "asymmetry": 0.24, "Vzz_axis": "along a", "isotope": "45Sc", "quadrupole_coupling_size_MHz": 7.72, "highest_NQR_line_MHz": 1.64}, "Ni": {"Vzz_1e21_V_per_m2": 1.37, "asymmetry": 0.02, "isotope": "61Ni", "quadrupole_coupling_size_MHz": 5.36, "highest_NQR_line_MHz": 2.68}, "Zn": {"Vzz_1e21_V_per_m2": 7.07, "asymmetry": 0.53, "isotope": "67Zn", "quadrupole_coupling_size_MHz": 20.8, "highest_NQR_line_MHz": 5.96}}}, "structure": {"cell": {"a": 4.041, "b": 8.914, "c": 5.082}, "sites": [["Sc", "4c", 0, 0.2943, 0.25], ["Ni", "4c", 0, 0.5894, 0.25], ["Zn", "4a", 0, 0, 0]], "relaxed_in": "r²SCAN", "starting_structure": "a calculated one, made by putting other elements into a structure from the Materials Project or the Crystallography Open Database and relaxing it with the learned potential PET-OMat"}, "ground_state": {"method": "r²SCAN", "program": "our DFT code", "energy_above_hull_meV_per_atom": 0, "magnetic_order": "none"}, "notes_on_the_results": {"notes": ["At Ni and Zn, a coarser mesh of k-points may change the gradient by up to a quarter, or by 0.04 × 10²¹ V/m² where it is small."]}, "run_times": {"this_property": ["Our DFT code, r²SCAN single point with electric field gradients (6 atoms, 4,320 k-points): 21 s on 16 vCPUs (AMD EPYC).", "Our DFT code, r²SCAN single point with electric field gradients (6 atoms, 2,160 k-points): 36 s on 4 vCPUs (AMD EPYC).", "Together these used 8.0 vCPU-minutes."]}}